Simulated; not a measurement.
{"formula": "In2Si2O7", "space_group": "C2/m", "property": "orbital make-up of the electronic states", "method": {"name": "r²SCAN, with Löwdin's projections of the states", "program": "our DFT code", "known_error": "In our tests on 61 crystals, our DFT code and VASP agreed within 0.05 eV on a centre and 1 point on a share nine times in ten, but another choice of orbitals often changes a share by 10 to 60% of itself, and typically moves a centre by 0.1 eV, or by 0.3 for an early metal's d and 0.7 for a metal's p."}, "notes": ["Our DFT code projects the states on free atoms' orbitals, made orthogonal by Löwdin's method, and our own script averages over energy, so counts and shares are approximate.", "A shell's centre is the mean energy of the middle 80% of its filled states, over all its element's atoms, and its marks are the means around their 10% and 90% points. Its count includes its share of the bonds, so a formally empty shell has one too.", "What a shell has below the lowest energy that is counted, as in the 2s bands of N, O and F, is left out, so its count can be short.", "Energies are from the valence-band top, and states are counted down to −12 eV, or −17 for In 5s. A shell may have gaps between its marks, so its centre is a mean and needn't be a level. Weight in a distant band can pull a mark far out, and the centre too.", "The shares of the highest filled and the lowest empty state are means over any states that are degenerate with them. Those within 0.3 eV can differ, since a flatter band nearby can outweigh that state.", "The rest of the states lies in shells that aren't named, such as most elements' outer s, or in no orbital, as between the atoms.", "These states are calculated without spin–orbit coupling, which would split In 5p.", "The remaining notes are on the crystal's structure and ground state.", "The gap in r²SCAN is typically 20 to 30% too narrow, by our tests."], "values": {"filled_shells": {"In 5s": {"electrons_per_atom": 0.5, "centre_eV": -5.07, "lower_mark_eV": -6.3, "upper_mark_eV": -2.7}, "In 5p": {"electrons_per_atom": 0.7, "centre_eV": -3.33, "lower_mark_eV": -5.4, "upper_mark_eV": -1.4}, "Si 3p": {"electrons_per_atom": 0.9, "centre_eV": -4.01, "lower_mark_eV": -6.3, "upper_mark_eV": -1.9}, "O 2p": {"electrons_per_atom": 5.1, "centre_eV": -2.33, "lower_mark_eV": -5.6, "upper_mark_eV": -0.3}}, "shares_within_0.3_eV_of_the_valence_band_top_percent": {"O 2p": 97, "the rest": 2}, "shares_within_0.3_eV_of_the_conduction_band_bottom_percent": {"In 5s": 53, "O 2p": 7, "In 5p": 4, "Si 3p": 1, "the rest": 36}, "shares_of_the_highest_filled_state_percent": {"O 2p": 97, "In 5p": 1, "Si 3p": 1, "the rest": 1}, "shares_of_the_lowest_empty_state_percent": {"In 5s": 56, "O 2p": 4, "In 5p": 1, "the rest": 38}}, "structure": {"cell": {"a": 6.65, "b": 8.634, "c": 4.711, "beta": 102.82}, "sites": [["In", "4g", 0, 0.3078, 0], ["Si", "4i", 0.2201, 0, 0.4101], ["O", "2c", 0, 0, 0.5], ["O", "4i", 0.3897, 0, 0.7171], ["O", "8j", 0.2349, 0.1558, 0.2186]], "relaxed_in": "r²SCAN", "starting_structure": "a measured one from the Crystallography Open Database"}, "ground_state": {"method": "r²SCAN", "program": "our DFT code", "energy_above_hull_meV_per_atom": 0, "magnetic_order": "none"}, "run_times": {"this_property": ["Our DFT code, r²SCAN single point with density of states (11 atoms, 150 k-points, 1,452-point k-mesh for the density of states): 14 s on 16 vCPUs (AMD EPYC)."]}}